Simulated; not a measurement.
{"formula": "CeAgAsO", "space_group": "P4/nmm", "property": "optical response and colour of a metal", "method": {"name": "r²SCAN", "program": "dft", "known_error": "In our tests on 21 metals, its reflectance near 633 nm missed the measured one by 4 percentage points in the median, but by 19 to 28 in copper, TiN and AuAl₂, and in an earlier test by 38 in VN."}, "notes": ["The spectrum is that of independent particles, without local fields or spin–orbit coupling. The free electrons' damping isn't calculated, but taken as 0.1 eV. The transitions between bands are smeared by 0.1 eV, and their lifetimes, which would smooth peaks and dips, are left out.", "A reflectance is a flat surface's at normal incidence, and the colour is that of its mirror reflection in daylight. They and ε are means over polarisations. The film is free-standing and has that mean ε, and the sunlight is AM1.5G. The sphere is far smaller than the wavelength, and a value for a range is a mean over photon energy. The dip is the lowest clear local minimum from 390 to 750 nm, and its place is only rough.", "r²SCAN puts the filled d bands of Ag too high, so any transitions from them begin too low, in a true metal by some tenths of an eV. Correlation, which makes the electrons of a narrow f band heavier, is left out, so the real plasma energies are probably lower. r²SCAN misplaces the f levels of Ce, so the transitions from or to them are unreliable.", "The remaining notes are on the crystal's structure and ground state.", "r²SCAN leaves the 4f electron of trivalent Ce at the Fermi level, which can make an insulator a metal. A partly filled 4f shell has several states in r²SCAN, and a calculation can end in one that is up to 0.1 eV per atom above the lowest.", "r²SCAN puts Cu's and Ag's filled d levels too high, so such a compound's gap is typically 0.6 to 1.1 eV too narrow, and can close."], "caution": "Some of these results are doubtful; see the notes after them.", "structure": {"origin_choice": 2, "cell": {"a": 3.991, "c": 8.946}, "sites": [["Ce", "2c", 0.25, 0.25, 0.3617], ["Ag", "2a", 0.75, 0.25, 0], ["As", "2c", 0.25, 0.25, 0.7955], ["O", "2b", 0.75, 0.25, 0.5]], "relaxed_in": "r²SCAN", "starting_structure": "a calculated one, made by putting other elements into a structure from the Materials Project or the Crystallography Open Database and relaxing it with the learned potential PET-OMat"}, "values": {"unscreened_plasma_energy_of_free_electrons_eV": null, "polarisation_of_plasmon_and_onset": "none, as they are those of the mean ε", "lowest_plasmon_eV": null, "interband_onset_eV": null, "reflectance_percent": {"450 nm": 14, "550 nm": 38, "633 nm": 57, "650 nm": 58}, "permittivity_at_633_nm": {"ε1": -5.3, "ε2": 7.5}, "dip_in_reflectance": {"wavelength_nm": 480, "reflectance_percent": 10}, "interband_ε2": {"0.5 eV": 19, "0.75 eV": 33, "1 eV": 38, "1.25 eV": 33, "1.5 eV": 24, "2 eV": 6.8, "3 eV": 3.0, "5 eV": 7.7}, "plasmonic_quality_−ε1/ε2_at_633_nm": 0.7, "colour_CIELAB": {"L*": 68, "a*": 18, "b*": 39, "C*": 43}, "sunlight_absorbed_by_an_opaque_piece_percent": 51, "daylight_through_a_10_nm_film_percent": 67, "width_of_hyperbolic_range_eV": 0.0, "absorption_of_a_small_sphere_in_water_um2_per_um3": {"400 to 700 nm": 23, "700 to 1350 nm": 5.8}, "mean_interband_ε2_from_800_to_2500_nm": 31}, "ground_state": {"method": "r²SCAN", "program": "dft", "energy_above_hull_meV_per_atom": 0, "magnetic_order": "none"}, "notes_on_the_results": {"notes": ["In this method it is a semimetal, whose few free carriers depend on how the Fermi level is smeared. Their plasma energy comes out about 0.5 eV (0.5 across c and 0.4 along c), which is too rough to count as a value, and the plasmon gets none either.", "Up to 8 eV, the mean ε₂ of the transitions between bands has local peaks of 38 at 1.0 eV and 10 at 4.3 eV. It is already over 1 at 0.3 eV, the lowest energy that is looked at, so no onset is given.", "Between 0.5 and 5 eV, a small sphere of it in water absorbs with its most prominent peak at 2.20 eV, where its cross-section for each volume is 55 μm² per μm³ and ε is −2.4 + 3.7i for the polarisation that absorbs most. The sphere's plasmon needs ε₁ near −3.5 and a small ε₂.", "From 6.27 eV to 7.58 eV, ε₁ is negative for one polarisation and positive for another, and that is the widest of several such stretches. But to count as hyperbolic it has to be larger in size than ε₂ in both, and no such range is 0.05 eV wide. Within that stretch it comes nearest at 7.01 eV, where ε is 0.96 + 4.9i across c and −1.1 + 5.4i along c."]}, "run_times": {"this_property": ["r²SCAN single point with independent-particle optics (8 atoms, 432 k-points, 119 bands, k·p interpolation between the k-points): 78 s on 4 vCPUs (AMD EPYC)."]}}